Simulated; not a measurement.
{"formula": "Ca3Pd3Au", "space_group": "Cmcm", "property": "Mössbauer parameters", "of": {"nucleus": "197Au"}, "method": {"name": "r²SCAN", "program": "dft", "known_error": "Those of linear gold(I) were 11 to 38% too small, and those of square-planar gold(III) up to 1.9 mm/s off, most of all where the measured one is near zero."}, "notes": ["Spin–orbit coupling is left out, which can move the gradients at and beside Au. In our tests it moved some heavy elements' by next to nothing, and Bi's in Bi₂Se₃ by over half.", "The line was fitted to shifts from −1.47 to +2.45 mm/s, so one outside that range may be further off."], "structure": {"cell": {"a": 4.331, "b": 10.283, "c": 13.991}, "sites": [["Ca", "4c", 0, 0.0232, 0.25], ["Ca", "8f", 0, 0.3027, 0.0996], ["Pd", "4c", 0, 0.7394, 0.25], ["Pd", "8f", 0, 0.4079, 0.5949], ["Au", "4a", 0, 0, 0]], "relaxed_in": "r²SCAN", "starting_structure": "a calculated one from the Alexandria database"}, "values": {"sites": {"Au": {"isomer_shift_mm_per_s": null, "quadrupole_splitting_mm_per_s": 3.08, "Vzz_1e21_V_per_m2": 28.3, "asymmetry": 0.41, "Vzz_axis": "at 89° to its shortest bond (to Pd)"}}}, "ground_state": {"method": "r²SCAN", "program": "dft", "energy_above_hull_meV_per_atom": 44, "magnetic_order": "none"}, "notes_on_the_results": {"notes": ["The parameters are for atoms at rest. Velocities are for the γ ray of 77.3 keV. The splitting has the sign of eQVzz, for the ground level's tabulated quadrupole moment Q of +547 mb (Stone, IAEA, INDC(NDS)-0833, 2021).", "At Au the isomer shift comes out as +4.31 mm/s.", "By Löwdin's projections in the DFT code, Au's d orbitals hold 9.71 electrons, and dxy + dx²−y² − (dxz + dyz)/2 − dz² is −0.03, with z along the axis of Vzz. These counts move charge from anions to cations, so they compare only between sites with like neighbours, and to about 0.03 electron. A positive imbalance makes Vzz more positive, but uneven p orbitals, which aren't counted, often outweigh it.", "The isomer shift is against a source in Pt, from the density at the nucleus by a straight line that is fitted to the measured shifts of 12 sites. It misses those by nearly a fifth of their range, so the shift isn't given as a value."]}, "run_times": {"this_property": ["r²SCAN single point with electric field gradients (14 atoms, 768 k-points): 3.2 min on 4 vCPUs (Intel Xeon).", "r²SCAN single point with electric field gradients on a coarser k-mesh as a check (14 atoms, 288 k-points): 98 s on 4 vCPUs (Intel Xeon).", "r²SCAN single point (14 atoms, 288 k-points): 30 s on 16 vCPUs (Intel Xeon).", "Together these used 27 vCPU-minutes."]}}